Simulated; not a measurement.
{"formula": "In2Cr3F8", "space_group": "P-1", "property": "electronic permittivity and Born charges", "method": {"name": "HSE06 perturbation theory, with the ions held, on the structure from r²SCAN+U+rVV10 (U = 1 eV on Cr), in its magnetic order", "program": "dft", "known_error": "In our tests of HSE06 on 15 magnetic insulators, beside four in which it gave no value or didn't finish, the electronic permittivity was typically 6% from the measured one, and no crystal's mean error was much over 10%, except in two compounds of Eu, whose values were 20 and 51% too high, but no tested crystal was made of layers or chains."}, "notes": ["The indices and the reflectance, at normal incidence, hold well below the gap and above the vibrations, and the polarisability is by Clausius and Mossotti's relation. A single permittivity is a mean over directions, and the single index and the reflectance follow from the mean electronic permittivity. The principal indices are listed lowest first, and the birefringence is their spread.", "Tensors have x along a and y in the plane of a and b, and a Born tensor is that of the atom at its site's listed position, with a row for each direction of the field. An element's sites are numbered in the structure's order.", "The structure's stability wasn't tested in HSE06.", "The remaining notes are on the crystal's structure and ground state.", "In our tests on five chlorides and bromides, the gap in r²SCAN with a U was up to 1.5 eV too narrow. We have tested no fluoride, whose gap may be several eV too narrow.", "r²SCAN+U+rVV10 can choose the wrong magnetic order, or give one to a crystal that really has none."], "caution": "Some of these results are doubtful; see the notes after them.", "structure": {"cell": {"a": 5.44, "b": 5.856, "c": 7.681, "alpha": 66.29, "beta": 84.86, "gamma": 77.6}, "sites": [["In", "2i", 0.0996, 0.678, 0.5995], ["Cr", "1a", 0, 0, 0], ["Cr", "2i", 0.4672, 0.2513, 0.0614], ["F", "2i", 0.203, 0.8902, 0.8048], ["F", "2i", 0.1727, 0.3642, 0.9003], ["F", "2i", 0.3339, 0.8628, 0.1306], ["F", "2i", 0.2896, 0.3027, 0.2722]], "relaxed_in": "r²SCAN+U+rVV10 (U = 1 eV on Cr)", "starting_structure": "a calculated one from the Alexandria database"}, "values": {"electronic_permittivity": 3.45, "refractive_index": 1.86, "principal_refractive_indices": [1.682, 1.725, 2.133], "birefringence": 0.451, "reflectance_below_the_gap": 0.09, "electronic_polarisability_Å3_per_formula_unit": 23.5, "electronic_permittivity_tensor": [[3.01, 0.4, 0.07], [0.4, 4.45, -0.01], [0.07, -0.01, 2.89]], "born_charges_e": [{"site": "In", "mean": 1.68, "tensor": [[1.52, -0.04, 0.05], [-0.07, 1.22, 0.04], [-0.27, 0.12, 2.29]]}, {"site": "Cr1", "mean": 2.3, "tensor": [[2.46, -0.05, 0.06], [-0.3, 2.5, 0.29], [-0.3, 0.08, 1.96]]}, {"site": "Cr2", "mean": 2.28, "tensor": [[2.6, -0.31, 0.07], [-0.2, 2.05, 0.46], [0.29, 0.31, 2.19]]}, {"site": "F1", "mean": -1.34, "tensor": [[-1.19, 0.01, -0.48], [0.23, -1.47, -0.67], [-0.39, -0.45, -1.35]]}, {"site": "F2", "mean": -1.29, "tensor": [[-1.22, -0.06, -0.56], [-0.22, -0.88, 0.59], [-0.33, 0.46, -1.76]]}, {"site": "F3", "mean": -1.22, "tensor": [[-1.29, 0.06, 0.04], [0.14, -1.45, -0.27], [0.04, -0.06, -0.92]]}, {"site": "F4", "mean": -1.27, "tensor": [[-1.66, 0.38, 0.86], [0.28, -0.71, -0.29], [0.81, -0.42, -1.43]]}]}, "ground_state": {"method": "r²SCAN+U+rVV10", "program": "dft", "energy_above_hull_meV_per_atom": 148, "magnetic_order": "antiferromagnetic"}, "notes_on_the_results": {"notes": ["Those differ slightly, which adds to the error of any difference between the runs, and can by itself fail a check.", "The field's k-mesh was a little too coarse. So HSE06's response is corrected by half of the change that PBEsol+U shows from that mesh to a converged one, since HSE06's electronic permittivity changed by about that share in our tests. Uncorrected, the mean electronic permittivity is 3.41.", "Light that passes straight through the layers has indices of 1.706 and 2.133, which differ by 0.428.", "The remaining notes are on the crystal's structure and ground state.", "The crystal's relaxation moved far from the starting structure.", "The lowest calculated mixture of competing phases rests on the fitted energy of Cr, with which that metal's compounds are usually off by 0.1 eV for each of its atoms, and seldom by over 0.3. Alloys and other metal-rich compounds of Cr are left out in r²SCAN+U+rVV10, and one of them might lower the mixture."]}, "run_times": {"this_property": ["HSE06 single point (26 atoms, 12 k-points, spin-polarised): 6.3 min on 16 vCPUs (AMD EPYC).", "HSE06 DFPT permittivity and Born charges with their ground state (26 atoms, 12 k-points, spin-polarised): 42 min on 32 vCPUs (AMD EPYC).", "PBEsol+U single point, 3 runs (26 atoms, spin-polarised): from 12 s (24 k-points) to 23 s (96 k-points) on 16 vCPUs (AMD EPYC), summing to 48 s.", "PBEsol+U search for the lowest filling of the orbitals (26 atoms, 8 k-points, spin-polarised, light settings): 15 s on 4 vCPUs (AMD EPYC).", "PBEsol+U single point with band energies, 3 runs (26 atoms, 96 k-points, spin-polarised): from 33 s (bands at 51 k-points) to 41 s (bands at 118 k-points) on 16 vCPUs (AMD EPYC), summing to 1.9 min.", "PBEsol+U DFPT permittivity and Born charges with their ground state (26 atoms, 12 k-points, spin-polarised): 2.9 min on 16 vCPUs (AMD EPYC).", "PBEsol+U DFPT permittivity and Born charges with their ground state (26 atoms, 40 k-points, further k-points of its own for the field's response, spin-polarised): 2.0 min on 16 vCPUs (AMD EPYC).", "Together these used 26 vCPU-hours."]}}